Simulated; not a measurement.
{"formula": "TbPdAl", "space_group": "P-62m", "property": "phonon-limited electrical resistivity", "method": {"name": "Harmonic phonons and their coupling to the electrons by linear response in r²SCAN, without spin–orbit coupling, and then the Boltzmann equation, whose result our own script scales to the converged plasma energy", "program": "our DFT code", "known_error": "In our tests it gave 0.35 to 1.6 times the measured resistivities of 37 compounds, and typically 0.85 times, but no crystal in those tests has 4f moments."}, "notes": ["The mesh of phonons stands for a supercell 12 Å wide. The electrons' smearing of 0.4 eV, with which the phonons were calculated, can hide a weak charge-density wave. For the sums over the Fermi surface, the phonons and their coupling were interpolated onto a much denser mesh.", "The resistivity that is given without an axis is the inverse of the conductivity's mean over directions, the mean free path is a mean too, and the plasma energy a root mean square.", "The 4f moments of Tb, which would scatter the carriers too, are left out.", "In our tests on 20 superconductors, λ in r²SCAN was typically 1.5 times the value inferred from experiment.", "The remaining notes are on the crystal's structure and ground state.", "A real form can lie above another if it is made at high pressure or temperature. DFT can also misrank two forms, as r²SCAN puts rutile above anatase, and hcp Co above bcc.", "Tb is calculated as trivalent, with its 4f electrons held in the core, so their moment and levels are left out. Its PAW file is pslibrary's, regenerated with an added f projector that was set by agreement with VASP."], "caution": "Some of these results are doubtful; see the notes after them.", "structure": {"cell": {"a": 7.062, "c": 4.131}, "sites": [["Tb", "3f", 0.4172, 0, 0], ["Pd", "1a", 0, 0, 0], ["Pd", "2d", "1/3", "2/3", 0.5], ["Al", "3g", 0.7671, 0, 0.5]], "relaxed_in": "r²SCAN", "starting_structure": "a calculated one from the Materials Project"}, "values": {"resistivity_300K_microohm_cm": 39, "resistivity_by_axis_300K_microohm_cm": {"a": 59, "c": 23}, "resistivity_rise_300K_percent_per_K": 0.35, "resistivity_77K_microohm_cm": 7.1, "resistivity_of_8nm_wire_along_best_of_three_axes_300K_microohm_cm": 28, "current_weighted_mean_free_path_300K_nm": 4.3, "drude_lifetime_300K_fs": 8.7, "electronic_thermal_conductivity_by_wiedemann_franz_300K_W_per_m_K": 19, "plasma_energy_eV": 3.8, "plasma_energy_by_axis_eV": {"a": 3.1, "c": 5.0}, "root_mean_square_fermi_speed_1e6_m_per_s": 0.42, "states_of_both_spins_at_fermi_level_per_eV_per_atom": 0.63, "electron_phonon_coupling_lambda": 0.47, "transport_electron_phonon_coupling": 0.49, "phonon_energy_below_which_half_of_the_transport_coupling_lies_meV": 12, "phonon_energy_below_which_half_of_the_resistivity_at_77K_lies_meV": 10}, "ground_state": {"method": "r²SCAN", "program": "our DFT code", "energy_above_hull_meV_per_atom": 11, "magnetic_order_without_4f_moments": "none"}, "notes_on_the_results": {"notes": ["In μΩ cm, the resistivity is 1207 times the transport coupling, λ_tr, over the square of the plasma energy in eV, times 0.97 for how fully 300 K excites the phonons, and times 0.98 for the rest: the current favours the states that scatter least, and the bands change within kT of the Fermi level. The rise with temperature and the value at 77 K are by Ziman's formula, which at 77 K lay 10 to 80% above the full Boltzmann equation in our tests.", "The wire is a square one along c, the best of three directions at right angles, whose walls scatter every electron diffusely. Wires in other directions may differ: in our two tests on cubic metals, they gave up to 7% more in NiAl, and about twice as much in ReO₃.", "The mean free path isn't scaled to the converged plasma energy, and its convergence with the mesh for the Fermi surface wasn't checked. With an eighth of the points on the mesh for the Fermi surface, the resistivity comes out within 1%, and the wire's differs by under 1%. The full mesh's density of states is within 3% of the converged one. The phonons' own mesh wasn't refined. At q = (0, 0, 0.5) and q = (0.5, 0, 0.5) in the reciprocal axes of the cell that is given, where a distortion would double the primitive cell, the phonons are merely interpolated, so an instability there could be missed.", "The remaining notes are on the crystal's structure and ground state.", "The crystal lies 11 meV per atom above another structure of this formula, one from the Materials Project in space group Pnma."]}, "run_times": {"this_property": ["Our DFT code, r²SCAN single point, 2 runs (9 atoms): 4 s (96 k-points) and 10 s (588 k-points) on 4 vCPUs (AMD EPYC).", "Our DFT code, r²SCAN relaxation (9 atoms, 243 k-points, 4 steps): 10 s on 4 vCPUs (AMD EPYC).", "Our DFT code, r²SCAN DFPT electron–phonon coupling with its ground state, Boltzmann resistivity and Eliashberg equations (9 atoms, 324 k-points, 12-point q-mesh, 6,144-point fine k- and q-mesh): 9.0 min on 60 vCPUs (Intel Xeon).", "Together these used 9.0 vCPU-hours."]}}